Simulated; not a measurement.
{"formula": "Mg2Si", "space_group": "Fm-3m", "property": "the elastic constants, and the bulk, shear and Young's moduli", "method": {"name": "small strains, starting from the crystal as relaxed in PBEsol", "program": "our DFT code", "run_in": "PBEsol", "as_run": ["Our DFT code strained the relaxed crystal, in PBEsol."], "in_general": "The cell is strained slightly along each independent direction, its atoms are relaxed, and the elastic constants are read from the stresses, in the ground state's own method and magnetic order. The moduli are Hill's means for a dense polycrystal at 0 K. They say how a perfect crystal gives at first, and nothing of when it yields or breaks. Our DFT code, VASP or ABINIT gives the forces and stresses, and our own scripts fit the constants to them. Outside our DFT code they also relax the atoms, and they correct VASP's stress for its cutoff."}, "notes": ["Our DFT code strained the relaxed crystal, in PBEsol."], "structure": {"cell": {"a": 6.324}, "sites": [["Mg", "8c", 0.25, 0.25, 0.25], ["Si", "4a", 0, 0, 0]], "relaxed_in": "PBEsol", "starting_structure": "a measured one from the Crystallography Open Database"}, "values": {"bulk_modulus_in_GPa": 56, "shear_modulus_in_GPa": 47, "Young's_modulus_in_GPa": 110}, "notes_on_the_results": {"notes": ["Elastic constants in GPa (atoms relaxed under strains of about 1%): C₁₁ = 119, C₁₂ = 24.6, C₄₄ = 46.5.", "A polycrystal, by Hill's mean: bulk modulus 56.2 GPa, shear modulus 46.8 GPa, Young's modulus 110 GPa, Poisson's ratio 0.17."]}, "run_times": {"this_calculation": ["Our DFT code, PBEsol relaxation in a fixed cell for the elastic constants, 2 runs (3 atoms, 17×17×17 k-mesh, 3 steps): 18 to 20 s each on 16 vCPUs (Intel Xeon)."]}}